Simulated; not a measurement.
{"conductor": "Mo (bcc)", "boundary": "Σ13 (510)[001] symmetric tilt boundary", "disorientation_deg": 22.6, "guest": "Si", "series": ["The resistance that guests add to the Σ13 (510)[001] symmetric tilt boundary of Mo (bcc)", "The resistance that Si adds to conductors' grain boundaries"], "method": "Landauer transmission at zero bias between two semi-infinite perfect crystals, from plane-wave PAW DFT in our DFT code, in r²SCAN, PBEsol and LAK (the meta-GGA of Lebeda, Aschebrock and Kümmel), all on one structure. The junction's potential comes from a slab of 81 atoms, with about 15 Å or more of each crystal, k-points that span 38 Å or more, a Gaussian smearing of 0.1 eV and no search for lower electronic states. Each crystal's potential comes from a bulk run of its own. The plane waves fade out smoothly around 450 eV in r²SCAN, 300 eV in PBEsol and 570 eV in LAK. The conductance per area, G, is averaged over the electrons' energies at 300 K, with the atoms at rest, and is summed over 593 inequivalent k-points in r²SCAN, which the program refined. With G₁ and G₂ the perfect crystals' ballistic conductances, the specific resistance is 1/G − (1/G₁ + 1/G₂)/2, a formula that takes the arriving electrons' directions to be randomised. 1 fΩ m² is 10⁻¹⁵ Ω m². Those sizes and methods are of the cell with 3.95 guests per nm². The clean boundary has the same cutoffs, in its own repeat.", "structure_found_by": "The clean boundary is flat, ordered and at 0 K. 3,068 trials on interatomic potentials, ranked by the learned potential PET-MAD, proposed its forms. r²SCAN relaxed the best in a periodic bicrystal, whose boundaries are about 13 Å apart, and this is the lowest that ended soundly, or the simplest that ties with it. It was then set between two perfect crystals at r²SCAN's lattice, which were held at the offset of that bicrystal's grains, and r²SCAN relaxed the 20 Å between them again, in a slab with about 7 Å or more of each. At 1.32 guests per nm², a learned potential proposed the guest's sites, r²SCAN relaxed 7 of them, and the lowest sound one was taken. Each denser cell starts from that site in a smaller repeat, with no new search, so it needn't be the lowest form at its coverage, and whether it would form wasn't calculated. Every cell was relaxed as a bicrystal with guests at one of its two boundaries, whose grains could part and slide, and then between perfect crystals as the clean one was. The guests are an ordered array, and not a random one. The dilute guest had no moment over 0.1 μB, so no cell has spin.", "tests": "On 15 ordered grain boundaries in 11 conductors, 25 Å of each crystal in the slab changed the resistance by at most 0.5%. Relaxing a region about 10 Å thicker around each of those boundaries changed its resistance by at most 2%. As a second code, SIESTA with TBtrans repeated 200 of our smaller ordered boundaries in PBEsol, on the same structures and by the same formula. Of those, 95 had a guest, and 183 were drawn at random. It gave no result on 2 more. Our DFT code's whole resistance differed from SIESTA's by a median 1.3%, and by at most 20%. In seven null tests, in which the guest was the host's own atom in a shaken supercell, the resistance came within 1.5% of the clean boundary's, and our margin for a real change is twice that. Without the refined run, what the guests add in the main method moved by a median 0.2% of the clean boundary's resistance, and by at most 3%, in 51 cells of 19 cases. A null test at copper's coherent twin was then 3.6% off, so without that run the margin is 7% at a boundary that reflects under a tenth.", "lab_check": "We found no usable measurement of what a known amount of an impurity adds to a boundary's resistance. On elemental metals' clean boundaries this method missed its lab check, as in earlier studies, since real polycrystals resisted up to several times as much.", "the_dilute_site": {"about": "In r²SCAN, PBEsol and RPBE, on r²SCAN's structures, scaled to each method's lattice, at a fixed length and at 0 K. A negative energy favours the boundary over the guest's lowest site in the bulk. In 20 tests, twice the area moved such an energy by about 0.04 eV on average (3 to 6% of the mean size), and by 0.2 eV at most. The lab check above isn't of these energies.", "sort": "an added atom", "distance_from_the_boundary's_plane_A": 0.0, "segregation_energy_eV": {"r²SCAN": -1.05, "PBEsol": -0.88, "RPBE": -0.98}}, "by_coverage": [{"guests_per_nm2": 1.32, "guests'_spacing_along_their_rows_and_between_those_A": [9.3, 8.1], "doubts": ["Some of these results are doubtful; see the notes after them."], "results": {"r²SCAN": {"specific_resistance_fOhm_m2": 0.635, "conductance_per_fOhm_m2": 0.6918, "perfect_crystal's_ballistic_conductance_per_fOhm_m2": 1.23, "percent_of_channels_reflected": 43.9, "program's_estimate_of_the_k_sum's_error_in_the_conductance_percent": 0.8}, "PBEsol": {"specific_resistance_fOhm_m2": 0.617, "conductance_per_fOhm_m2": 0.7125, "perfect_crystal's_ballistic_conductance_per_fOhm_m2": 1.27, "percent_of_channels_reflected": 44.0, "program's_estimate_of_the_k_sum's_error_in_the_conductance_percent": 0.8}, "LAK": {"specific_resistance_fOhm_m2": 0.655, "conductance_per_fOhm_m2": 0.6694, "perfect_crystal's_ballistic_conductance_per_fOhm_m2": 1.19, "percent_of_channels_reflected": 43.9, "program's_estimate_of_the_k_sum's_error_in_the_conductance_percent": 0.7}}, "clean_boundary's_specific_resistance_fOhm_m2": {"r²SCAN": 0.588, "PBEsol": 0.56, "LAK": 0.625}, "added_resistance_fOhm_m2": {"r²SCAN": 0.047, "PBEsol": 0.057, "LAK": 0.03}, "added_as_percent_of_the_clean": {"r²SCAN": 8, "PBEsol": 10, "LAK": 5}, "agreement": "All 3 methods with a value have it raise the resistance, by 5% to 10%.", "in_r²SCAN": {"guest's_neighbours_within_1.25_times_its_shortest_bonds_A": {"Mo": [2.48, 2.48, 2.49, 2.49, 2.49, 2.49, 2.49, 2.51, 3.02]}, "widening_over_the_clean_boundary_A": 0.15, "grains'_slide_from_the_start_A": 0.02, "largest_change_in_a_distance_under_3.5_A_from_the_start_A": 0.18, "guest's_Bader_charge_e": -0.73}, "notes_on_the_results": {"doubts": ["In r²SCAN and PBEsol and LAK this cell or the clean one lacks the second, refined self-consistent run, so their difference is less sure."]}}, {"guests_per_nm2": 3.95, "guests'_spacing_along_their_rows_and_between_those_A": [3.2, 8.0], "doubts": ["Some of these results are doubtful; see the notes after them."], "results": {"r²SCAN": {"specific_resistance_fOhm_m2": 0.883, "conductance_per_fOhm_m2": 0.5911, "perfect_crystal's_ballistic_conductance_per_fOhm_m2": 1.24, "percent_of_channels_reflected": 52.2, "program's_estimate_of_the_k_sum's_error_in_the_conductance_percent": 0.8}, "PBEsol": {"specific_resistance_fOhm_m2": 0.844, "conductance_per_fOhm_m2": 0.6133, "perfect_crystal's_ballistic_conductance_per_fOhm_m2": 1.27, "percent_of_channels_reflected": 51.8, "program's_estimate_of_the_k_sum's_error_in_the_conductance_percent": 0.8}, "LAK": {"specific_resistance_fOhm_m2": 0.933, "conductance_per_fOhm_m2": 0.5649, "perfect_crystal's_ballistic_conductance_per_fOhm_m2": 1.19, "percent_of_channels_reflected": 52.7, "program's_estimate_of_the_k_sum's_error_in_the_conductance_percent": 0.9}}, "clean_boundary's_specific_resistance_fOhm_m2": {"r²SCAN": 0.588, "PBEsol": 0.56, "LAK": 0.625}, "added_resistance_fOhm_m2": {"r²SCAN": 0.295, "PBEsol": 0.285, "LAK": 0.308}, "added_as_percent_of_the_clean": {"r²SCAN": 50, "PBEsol": 51, "LAK": 49}, "agreement": "All 3 methods with a value have it raise the resistance, by 49% to 51%.", "in_r²SCAN": {"guest's_neighbours_within_1.25_times_its_shortest_bonds_A": {"Mo": [2.5, 2.5, 2.52, 2.52, 2.54, 2.54, 2.55, 2.63, 2.99]}, "widening_over_the_clean_boundary_A": 0.38, "grains'_slide_from_the_start_A": 0.12, "largest_change_in_a_distance_under_3.5_A_from_the_start_A": 0.44, "guest's_Bader_charge_e": -0.58}, "notes_on_the_results": {"doubts": ["In r²SCAN and PBEsol and LAK this cell or the clean one lacks the second, refined self-consistent run, so their difference is less sure."]}}], "the_boundary": {"about": "In r²SCAN, for the clean boundary in the periodic bicrystal. A bond joins atoms within 3.8 Å. An atom is disturbed if its neighbours lie, as a root mean square, over a tenth of the shortest bond from their places in either grain.", "lattice_constants_A": [3.151, 3.151, 3.151], "energy_J_m2": 1.951, "excess_volume_A3_per_A2": 0.21, "repeat's_area_A2": 25.3, "the_boundary's_plane_is": "a mirror", "disturbed_atoms_per_nm2": 23.7, "net_bonds_missing_per_nm2": 11.9, "shortest_distances_A": {"bicrystal": {"Mo–Mo": 2.54}, "bulk": {"Mo–Mo": 2.73}}}, "structure_at_3.95_guests_per_nm2": {"guest's_place_among_the_atoms_between_counted_from_0": 15, "repeat_in_the_plane_A": [[3.1508, 0.0, 0.0], [-1.5754, 8.0329, 0.0]], "lower_crystal": {"fills_the_heights_below_A": 3.196, "vectors_A": [[3.1508, 0.0, 0.0], [1.5754, 8.0329, 0.0], [0.0, -3.0896, 0.6179]], "atoms_A": [["Mo", 1.575, 0.003, 6.594]]}, "atoms_between_A": [["Mo", -0.001, 7.415, 3.51], ["Mo", -0.001, 4.326, 4.12], ["Mo", -0.001, 1.232, 4.74], ["Mo", 1.575, 6.179, 5.363], ["Mo", 1.575, 3.088, 5.969], ["Mo", 1.575, 0.003, 6.613], ["Mo", -0.001, 4.946, 7.214], ["Mo", -0.001, 1.843, 7.819], ["Mo", 1.575, 6.805, 8.464], ["Mo", 1.575, 3.679, 9.011], ["Mo", 1.575, 0.591, 9.754], ["Mo", -0.001, 5.621, 10.266], ["Mo", -0.001, 2.378, 10.853], ["Mo", 1.575, 7.461, 11.732], ["Mo", 1.575, 4.348, 11.919], ["Si", -0.001, 2.988, 13.334], ["Mo", -0.001, 5.972, 13.392], ["Mo", 1.575, 1.039, 13.753], ["Mo", 1.575, 4.236, 14.829], ["Mo", 1.575, 7.322, 15.135], ["Mo", -0.001, 2.299, 15.872], ["Mo", -0.001, 5.481, 16.527], ["Mo", 1.575, 0.489, 17.031], ["Mo", 1.575, 3.579, 17.759], ["Mo", 1.575, 6.7, 18.318], ["Mo", -0.001, 1.738, 18.933], ["Mo", -0.001, 4.831, 19.573], ["Mo", -0.001, 7.925, 20.167], ["Mo", 1.575, 2.974, 20.81], ["Mo", 1.575, 6.066, 21.42], ["Mo", -0.001, 1.119, 22.036], ["Mo", -0.001, 4.211, 22.661], ["Mo", -0.001, 7.3, 23.268]], "upper_crystal": {"fills_the_heights_above_A": 23.581, "vectors_A": [[-3.1508, 0.0, 0.0], [-1.5754, -8.0329, 0.0], [0.0, 3.0896, 0.6179]], "atoms_A": [["Mo", 1.575, -0.113, 20.183]]}}, "run_times": ["r²SCAN relaxation between two leads, in our DFT code (54 atoms): 13 s on one H200.", "r²SCAN relaxation of a bicrystal and its third vector, in our DFT code, 2 runs (126 to 127 atoms): 202 to 444 s each on 32 vCPUs (AMD EPYC 9755, Intel Xeon).", "r²SCAN relaxation between two leads, in our DFT code (157 atoms): 274 s on 32 vCPUs (AMD EPYC).", "r²SCAN transmission in our DFT code, 2 runs (81 to 235 atoms): 60 to 304 s each on one H100.", "PBEsol transmission in our DFT code, 3 runs (80 to 235 atoms): 41 to 306 s each on one H100.", "LAK transmission in our DFT code, 2 runs (81 to 235 atoms): 77 to 473 s each on one H100.", "r²SCAN transmission in our DFT code (80 atoms): 797 s on 32 vCPUs (Intel Xeon).", "LAK transmission in our DFT code (80 atoms): 962 s on 32 vCPUs (AMD EPYC 9755).", "r²SCAN relaxation of a bicrystal and its third vector, in our DFT code, 2 runs (42 to 43 atoms): 22 to 113 s each on 16 vCPUs (Intel Xeon, Intel Xeon 6975P-C).", "r²SCAN relaxation between two leads, in our DFT code (55 atoms): 13 s on one H100."]}